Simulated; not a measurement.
{"formula": "Ag3ScSb3Se8", "space_group": "R-3m", "property": "plasma frequency and Fermi velocity", "method": {"name": "r²SCAN", "program": "The DFT code and BoltzTraP2 26.3.1", "known_error": "In our tests on 28 metals, its plasma frequencies missed the measured ones by 13% in the median and were mostly too high, most of all in the magnets Fe and FeSn, at 1.7 and 2.6 times the measured."}, "notes": ["BoltzTraP2 interpolated the bands from 417 irreducible k-points. The sums over the Fermi surface are at 300 K, without spin–orbit coupling. The plasma frequency is Drude's, unscreened. All electrons are taken to have one mean free path λ, which isn't calculated. Correlations that make electrons heavier are left out."], "values": {"plasma_frequency_eV": 2.81, "rms_fermi_velocity_1e5_m_per_s": 5.36, "resistivity_times_mean_free_path_1e-16_ohm_m2": 35.2, "lowest_plasma_frequency_eV": 2.46, "highest_plasma_frequency_eV": 2.96, "resistivity_times_mean_free_path_along_best_axis_1e-16_ohm_m2": 32.4, "resistivity_times_mean_free_path_along_worst_axis_1e-16_ohm_m2": 42.6}, "structure": {"cell": {"a": 8.053, "c": 19.537}, "sites": [["Ag", "9d", 0.5, 0, 0.5], ["Sc", "3a", 0, 0, 0], ["Sb", "9e", 0.5, 0, 0], ["Se", "6c", 0, 0, 0.2475], ["Se", "18h", 0.1609, 0.8391, 0.0811]], "relaxed_in": "r²SCAN", "starting_structure": "a calculated one from the Alexandria database"}, "ground_state": {"method": "r²SCAN", "program": "dft", "energy_above_hull_meV_per_atom": 20, "magnetic_order": "none"}, "notes_on_the_results": {"notes": ["The plasma frequency is 2.96 eV in the ab plane and 2.46 along c, with a root mean square of 2.81. On their own k-mesh, these sums have 0.26 states per eV and atom at the Fermi level.", "The resistivity times λ is 32.4 × 10⁻¹⁶ Ω m² in the ab plane and 42.6 along c, with a harmonic mean of 35.2."]}, "run_times": {"this_property": ["r²SCAN single point with band energies, 7 runs (15 atoms, 5×5×5 k-mesh): from 17 s (bands at 32 k-points) to 91 s (bands at 417 k-points) on 16 vCPUs, summing to 5.0 min.", "BoltzTraP2, band interpolation and Boltzmann transport, 4 runs (15 atoms, 3 bands): from 3 s (32 irreducible k-points) to 4 s (417 irreducible k-points) on 4 vCPUs (AMD EPYC), summing to 14 s.", "Together these used 81 vCPU-minutes."]}}